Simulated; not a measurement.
{"formula": "InGa2F9", "space_group": "P321", "property": "Bader charges", "method": {"name": "r²SCAN, with Bader's analysis of the density", "program": "our DFT code", "known_error": "In our tests on over 100 crystals, our DFT code's and VASP's mean charges of an element differed by 0.01 e in the median, and by about 0.3 e at most, in perchlorates, where our DFT code's match a calculation with all the electrons."}, "notes": ["A Bader charge is not an oxidation state: in a salt it's usually smaller, and in an alloy it also counts how the atoms share the space.", "Our own script averages the atoms' charges, and gives any maximum of the density on a bond between two like atoms of a non-metal or metalloid to those atoms.", "The remaining notes are on the crystal's structure and ground state.", "The gap of a halide in r²SCAN is typically 25 to 35% too narrow, by our tests."], "structure": {"cell": {"a": 5.001, "c": 7.007}, "sites": [["In", "1a", 0, 0, 0], ["Ga", "2d", "1/3", "2/3", 0.3469], ["F", "3f", 0.6174, 0, 0.5], ["F", "6g", 0.0504, 0.3457, 0.1871]], "relaxed_in": "r²SCAN", "starting_structure": "a calculated one, made by putting other elements into a structure from the Materials Project or the Crystallography Open Database and relaxing it with the learned potential PET-OMat"}, "values": {"mean_charges_e": {"In": 2.26, "Ga": 2.24, "F": -0.75}, "mean_basin_volumes_Å3": {"In": 11.8, "Ga": 6.4, "F": 14.1}}, "ground_state": {"method": "r²SCAN", "program": "our DFT code", "energy_above_hull_meV_per_atom": 25, "magnetic_order": "none"}, "run_times": {"this_property": ["Our DFT code, r²SCAN single point with Bader charges (12 atoms, 288 k-points): 16 s on 4 vCPUs (AMD EPYC)."]}}